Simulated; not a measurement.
{"formula": "Co2MnSe4", "space_group": "C2/m", "property": "phonon spectrum", "method": {"name": "harmonic phonons by finite displacements in r²SCAN", "program": "The DFT code for the forces and phonopy 4.13 for the interpolation, with our own scripts for the force constants and sums", "known_error": "In our tests on crystals that r²SCAN makes magnetic metals, the highest optical frequency at Γ, without any longitudinal shift, was typically 4% from the measured one and at worst 19% (12 crystals), but it gave a stable ferromagnet (hcp Co) a large imaginary mode in two programs."}, "notes": ["The force constants are from frozen waves at 6 distinct wavevectors, on a superlattice that is at least 7 Å across.", "The electrons are smeared by 0.15 eV, which weakens any anomaly that comes from the Fermi surface.", "On a superlattice under 10 Å across the displacements may be off by 5% or more, since it has few of the long waves on which they rest.", "The sums over the modes are given whether or not the crystal survives to each temperature, and leave out anharmonicity, thermal expansion, the electrons' part and the spins' part.", "The k-points can move a metal's low modes far: in our tests a denser mesh raised one by half in one metal, and made a large imaginary one real in another.", "An instability that the Fermi surface causes between the calculated wavevectors could be missed, as could a weak one to a uniform strain.", "The Debye temperature is that of a Debye spectrum with the same mean frequency, and can lie far from the usual one, which rests on the sound waves.", "The dispersion's lines are in the reciprocal axes of the conventional cell, and run from Γ up to the wave that doubles the primitive cell. A point with * is interpolated, which is least sure for the lowest branches, and can make a real mode imaginary. On a superlattice under 10 Å across, a low mode with * can be off by half or more, as one was in our test of HfVGe.", "Wavevectors q are in the reciprocal axes of the conventional cell.", "The remaining notes are on the crystal's structure and ground state.", "Without a U, r²SCAN can turn an insulating sulfide or selenide with moments into a metal, as r²SCAN did GaV₄S₈ in our tests, though most such metals had no gap in HSE06 either.", "r²SCAN can give a metal moments that are too large, or that the real one lacks, and can choose the wrong order."], "structure": {"cell": {"a": 12.826, "b": 3.611, "c": 6.245, "beta": 118.58}, "sites": [["Co", "4i", 0.2524, 0, 0.2423], ["Mn", "2a", 0, 0, 0], ["Se", "4i", 0.1407, 0, 0.8073], ["Se", "4i", 0.3599, 0, 0.6886]], "relaxed_in": "r²SCAN", "starting_structure": "a calculated one from the Alexandria database"}, "values": {"has_imaginary_modes": false, "highest_frequency_cm-1": 264, "optical_frequencies_at_gamma_cm-1": [107, 109, 113, 122, 148, 151, 158, 163, 173, 174, 190, 220, 239, 249, 253, 254, 256, 256], "frequencies_at_zone_boundary_cm-1": {"q = (0, 0, 1/2)": [42, 66, 73, 86, 97, 112, 128, 134, 153, 160, 174, 176, 178, 179, 216, 228, 241, 249, 252, 259, 264], "q = (1, 0, 0)": [51, 52, 73, 94, 102, 128, 129, 140, 140, 143, 162, 177, 181, 188, 205, 241, 255, 257, 260, 262, 262], "q = (1, 0, 1/2)": [56, 67, 73, 85, 110, 120, 124, 136, 156, 159, 162, 170, 182, 198, 206, 225, 248, 257, 258, 260, 263], "q = (1/2, 1/2, 0)": [90, 98, 106, 115, 127, 127, 146, 155, 161, 164, 176, 181, 188, 192, 207, 232, 235, 242, 248, 250, 253], "q = (1/2, 1/2, 1/2)": [97, 100, 104, 113, 117, 128, 132, 146, 150, 159, 180, 183, 186, 191, 210, 241, 243, 246, 252, 254, 257]}, "dispersion_cm-1": {"(ζ, 0, 0)": {"ζ = 0": [0, 0, 0, 107, 109, 113, 122, 148, 151, 158, 163, 173, 174, 190, 220, 239, 249, 253, 254, 256, 256], "ζ = 1/4*": [17, 18, 27, 109, 109, 111, 123, 142, 154, 157, 167, 168, 176, 191, 217, 239, 250, 253, 255, 256, 258], "ζ = 1/2*": [33, 35, 50, 105, 108, 114, 125, 137, 148, 158, 162, 173, 175, 194, 211, 240, 252, 255, 258, 258, 260], "ζ = 3/4*": [46, 47, 67, 98, 105, 122, 127, 137, 144, 149, 163, 176, 177, 193, 206, 241, 254, 256, 259, 261, 261], "ζ = 1": [51, 52, 73, 94, 102, 128, 129, 140, 140, 143, 162, 177, 181, 188, 205, 241, 255, 257, 260, 262, 262]}, "(0, ζ, 0)": {"ζ = 0": [0, 0, 0, 107, 109, 113, 122, 148, 151, 158, 163, 173, 174, 190, 220, 239, 249, 253, 254, 256, 256], "ζ = 1/4*": [58, 67, 97, 115, 119, 129, 132, 143, 151, 160, 163, 169, 174, 202, 213, 234, 242, 248, 251, 256, 256], "ζ = 1/2*": [89, 97, 107, 115, 126, 131, 142, 159, 163, 165, 166, 177, 194, 198, 203, 233, 234, 245, 247, 251, 251], "ζ = 3/4*": [56, 89, 92, 109, 111, 123, 141, 151, 156, 164, 171, 182, 184, 191, 193, 236, 247, 248, 253, 256, 258], "ζ = 1": [51, 52, 73, 94, 102, 128, 129, 140, 140, 143, 162, 177, 181, 188, 205, 241, 255, 257, 260, 262, 262]}, "(0, 0, ζ)": {"ζ = 0": [0, 0, 0, 107, 109, 113, 122, 148, 151, 158, 163, 173, 174, 190, 220, 239, 249, 253, 254, 256, 256], "ζ = 1/8*": [17, 19, 34, 96, 113, 116, 119, 148, 150, 157, 167, 174, 174, 190, 218, 237, 249, 252, 254, 256, 257], "ζ = 1/4*": [31, 38, 64, 85, 109, 113, 119, 147, 149, 157, 172, 174, 175, 190, 215, 233, 246, 251, 253, 257, 260], "ζ = 3/8*": [40, 56, 74, 92, 96, 112, 119, 142, 151, 159, 174, 175, 177, 184, 214, 230, 243, 249, 252, 258, 262], "ζ = 1/2": [42, 66, 73, 86, 97, 112, 128, 134, 153, 160, 174, 176, 178, 179, 216, 228, 241, 249, 252, 259, 264]}}, "density_of_states": {"bin_width_cm-1": 20, "percent_of_modes": [0, 1, 3, 4, 7, 10, 11, 11, 12, 9, 5, 5, 22, 2]}, "mean_frequency_cm-1": 171, "mean_frequency_by_element_cm-1": {"Co": 213, "Mn": 146, "Se": 156}, "debye_temperature_of_the_mean_frequency_K": 328, "widest_gap_cm-1": 0, "zero_point_energy_meV_per_atom": 31.8, "vibrational_free_energy_meV_per_atom": {"50 K": 31, "100 K": 28, "200 K": 10, "298 K": -18, "600 K": -149, "1000 K": -382}, "vibrational_entropy_J_per_K_mol_atoms": {"50 K": 2.8, "100 K": 10.3, "200 K": 23.4, "298 K": 32.5, "600 K": 49.4, "1000 K": 62.0}, "isochoric_heat_capacity_J_per_K_mol_atoms": {"50 K": 6.3, "100 K": 15.4, "200 K": 21.8, "298 K": 23.4, "600 K": 24.6, "1000 K": 24.8}, "isochoric_specific_heat_at_298_K_J_per_g_K": 0.336, "mean_on_site_force_constant_N_per_m": {"Co": 172, "Mn": 76, "Se": 126}, "rms_displacement_along_one_axis_at_298_K_Å": {"Co": 0.078, "Mn": 0.098, "Se": 0.084}, "rms_displacement_along_one_axis_at_0_K_Å": {"Co": 0.04, "Mn": 0.049, "Se": 0.04}, "rms_displacement_by_axis_at_298_K_Å": {"Co": {"a": 0.084, "b": 0.074, "c": 0.071}, "Mn": {"a": 0.093, "b": 0.1, "c": 0.102}, "Se": {"a": 0.087, "b": 0.08, "c": 0.08}}}, "ground_state": {"method": "r²SCAN", "program": "dft", "energy_above_hull_meV_per_atom": 46, "magnetic_order": "ferromagnetic"}, "notes_on_the_results": {"notes": ["The zone's boundary is listed only where a wave doubles the cell. The softest mode there has 70% of its kinetic energy on Se and 24% on Co. Se moves furthest.", "The spectrum has no gap wider than 6 cm⁻¹.", "The forces are those of its calculated ferromagnetic order at 0 K."]}, "run_times": {"this_property": ["r²SCAN single point, 65 runs (spin-polarised): from 43 s (7 atoms, 768 k-points) to 6.2 min (14 atoms, 384 k-points) on 16 vCPUs, summing to 3.4 h.", "phonopy, phonon spectrum and thermal properties from given force constants (7 atoms): 2 s on 4 vCPUs (AMD EPYC).", "phonopy, phonon density of states from given force constants (7 atoms): 2 s on 4 vCPUs (AMD EPYC).", "phonopy, phonon dispersion from given force constants (7 atoms): 2 s on 4 vCPUs (AMD EPYC).", "Together these used 54 vCPU-hours."]}}